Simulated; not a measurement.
{"formula": "ZnFeGeO4", "space_group": "P4_122", "property": "relaxed structure and formation energy", "method": {"name": "r²SCAN+U (U = 2.5 eV on Fe)", "program": "dft", "known_error": "On oxides and halides with a U in our tests, it missed measured formation enthalpies by 0.03 eV per atom and volumes by 1% on average. Its competing phases and elements may have used any of our builds. Put on one zero, their energies agreed within 0.13 meV per atom in nine of ten, but about one magnetic run in fifty ended in another state."}, "notes": ["A learned potential took the relaxation's first steps, and DFT finished it. No distortion of lower symmetry was looked for, except any that an order of spins or orbitals brings, so the crystal may be unstable against one.", "The hull is built from a list of measured and predicted phases of these elements, in the same method. Most of those were relaxed by a learned potential and then loosely by DFT, which in a few left the potential's cell as it was.", "The energies of the metals with a U, and of O₂, F₂ and Cl₂, each have a shift that is fitted to measured formation enthalpies.", "A label such as O1 counts that element's sites, in the structure's order.", "The formation energy is relative to hcp Zn, Fe's fitted energy, diamond Ge and O₂'s fitted energy.", "Our list of phases has no other structure of this formula, so none was compared.", "In our tests on oxides, the gap in r²SCAN with a U missed measured ones by 0.5 eV on average, and was about as often too wide as too narrow.", "r²SCAN+U can choose the wrong magnetic order, or give one to a crystal that really has none."], "caution": "Some of these results are doubtful; see the notes after them.", "values": {"formation_energy_eV_per_atom": -1.75, "energy_above_hull_meV_per_atom": 28, "band_gap_eV": 1.43, "gap_is_direct": false, "least_direct_gap_eV": 1.58, "density_g_per_cm3": 5.75, "volume_Å3_per_atom": 10.64, "magnetic_order": "antiferromagnetic", "kind_of_order_is_decided_in_this_method": true, "net_moment_μB_per_formula_unit": 0.0, "dimensions_of_bonding": 3, "is_polar": false, "nearest_neighbours_Å": {"Ge–O": 1.88, "Fe–O": 1.98, "Zn–O": 2.07}, "neighbours": {"Zn": "6 O (2 at 2.07, 2 at 2.10 and 2 at 2.16 Å) [ZnO₆ octahedron, angles 78 to 105°]", "Fe": "4 O (2 at 1.98 and 2 at 2.06 Å) [FeO₄ tetrahedron, angles 100 to 115°]", "Ge": "6 O (2 at 1.88, 2 at 1.91 and 2 at 1.94 Å) [GeO₆ octahedron, angles 81 to 95°]", "O1": "1 Ge at 1.88 Å, 1 Fe at 1.98 Å and 2 Zn at 2.07 and 2.10 Å", "O2": "2 Ge at 1.91 and 1.94 Å, 1 Fe at 2.06 Å and 1 Zn at 2.16 Å"}, "shortest_distances_of_other_pairs_Å": {"Ge–Ge": 2.93, "Zn–Zn": 2.96, "Zn–Ge": 2.98, "Zn–Fe": 3.41, "Fe–Ge": 3.46, "Fe–Fe": 3.55}, "lowest_mixture_of_other_formulas": [{"formula": "Fe2GeO4", "space_group": "Fd-3m", "share_of_atoms": 0.5, "formation_energy_eV_per_atom": -1.718, "structure_is_from": "the Materials Project"}, {"formula": "Zn2GeO4", "space_group": "P4_122", "share_of_atoms": 0.5, "formation_energy_eV_per_atom": -1.838, "structure_is_from": "Alexandria"}], "energy_above_that_mixture_meV_per_atom": 28}, "structure": {"cell": {"a": 6.015, "c": 8.236}, "sites": [["Zn", "4a", 0, 0.2494, 0], ["Fe", "4c", 0.2408, 0.2408, 0.375], ["Ge", "4b", 0.5, 0.2548, 0], ["O", "8d", 0.0408, 0.2731, 0.7471], ["O", "8d", 0.2725, 0.4812, 0.9813]], "relaxed_in": "r²SCAN+U (U = 2.5 eV on Fe)", "before_relaxation": {"source": "a calculated one from the Open Quantum Materials Database", "space_group": "P4_122", "cell": {"a": 6.023, "c": 8.27}, "sites": [["Zn", "4a", 0, 0.2476, 0], ["Fe", "4c", 0.2436, 0.2436, 0.375], ["Ge", "4b", 0.5, 0.2529, 0], ["O", "8d", 0.0379, 0.2725, 0.7468], ["O", "8d", 0.2716, 0.4819, 0.9819]]}}, "notes_on_the_results": {"notes": ["Through its 6 O, Zn shares edges with 2 Zn and 4 Ge, and corners with 6 Fe. Through its 4 O, Fe shares corners with 6 Zn and 6 Ge. Through its 6 O, Ge shares edges with 4 Zn and 2 Ge, and corners with 6 Fe.", "The Zn₂GeO₄ in the mixture lies 8 meV per atom below a measured form, which is in space group R-3 (COD 9014631).", "Occupations of the d shells' natural orbitals, out of 1 for each spin, with U = 2.5 eV on Fe: Fe, majority 1.00 × 2, 0.99 × 3 and minority 0.99, 0.09 × 2, 0.06, 0.04.", "The electrons with a U may settle in several states, and this is the lowest that a search found in this cell.", "The band gap is indirect, from M to Γ. The least direct gap lies at Γ."]}, "run_times": {"relaxation_and_ground_state": ["The learned potential PET-OMat, first guess at the structure, which DFT may not use (28 atoms): 12 s on 4 vCPUs (AMD EPYC).", "r²SCAN+U single point, 9 runs (28 atoms): from 30 s (3×3×3 k-mesh, spin-polarised, light settings) to 59 s (36 k-points, spin-polarised) on 4 vCPUs (Intel Xeon), summing to 6.3 min.", "r²SCAN+U single point, 13 runs (spin-polarised): from 12 s (56 atoms, 16 k-points, light settings) to 69 s (56 atoms, 90 k-points) on 16 vCPUs (AMD EPYC), summing to 5.9 min.", "r²SCAN+U search for the lowest filling of the orbitals, 2 runs (28 atoms, 8 k-points, spin-polarised, light settings): 46 s to 1.9 min each on 4 vCPUs (Intel Xeon).", "r²SCAN+U relaxation (28 atoms, 36 k-points, spin-polarised, 6 steps): 39 s on 16 vCPUs (AMD EPYC).", "r²SCAN+U single point with band energies, 3 runs (28 atoms, 180 k-points, spin-polarised): from 37 s (bands at 18 k-points) to 51 s (bands at 92 k-points) on 16 vCPUs (AMD EPYC), summing to 2.2 min.", "Together these used 2.9 vCPU-hours."]}}